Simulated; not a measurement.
{"formula": "Na3(NO3)(SO4)·H2O", "space_group": "P2_1/m", "property": "effective masses", "method": {"name": "r²SCAN+rVV10 without spin–orbit coupling or phonons, as the bare bands' conductivity masses, averaged over each edge's carriers at 300 K", "program": "The DFT code and BoltzTraP2 26.3.1"}, "notes": ["The layers lie in the ab plane.", "A carrier's mass is the harmonic mean over directions.", "The distance to the next band is the least at one k-point, among the states within 0.1 eV of the edge.", "A density-of-states mass gives the effective density of states at 300 K, and can lie under the conductivity mass where a band isn't parabolic.", "Values are capped at 50 mₑ. A heavier mass is only rough, and the interpolation's noise can make it far too light.", "Coordinates of k are in the reciprocal axes of the conventional cell.", "The remaining notes are on the crystal's structure and ground state.", "The gap in r²SCAN+rVV10 is typically 20 to 30% too narrow, by our tests."], "caution": "Some of these results are doubtful; see the notes after them.", "structure": {"cell": {"a": 5.096, "b": 6.848, "c": 10.501, "beta": 102.79}, "sites": [["Na", "2e", 0.229, 0.25, 0.4013], ["Na", "4f", 0.3672, 0.0031, 0.7257], ["N", "2e", 0.0692, 0.25, 0.1194], ["H", "2e", 0.3202, 0.25, 0.9416], ["H", "2e", 0.6277, 0.25, 0.9407], ["S", "2e", 0.829, 0.25, 0.58], ["O", "2e", -0.0043, 0.25, 0.9978], ["O", "2e", 0.1277, 0.25, 0.6019], ["O", "2e", 0.3152, 0.25, 0.172], ["O", "2e", 0.4475, 0.25, 0.8848], ["O", "2e", 0.717, 0.25, 0.436], ["O", "2e", 0.8987, 0.25, 0.189], ["O", "4f", 0.2592, 0.5736, 0.3608]], "relaxed_in": "r²SCAN+rVV10", "starting_structure": "a calculated one from the Materials Project"}, "values": {"electron_mass_mₑ": 8.1, "electron_masses_by_direction_mₑ": {"along a": 3.5, "along b": 13, "normal to the ab plane": "over 50"}, "electron_mass_within_layers_mₑ": 5.5, "electron_density_of_states_mass_mₑ": 12, "effective_density_of_conduction_states_at_300_K_per_cm3": 1e+21, "conduction_bottom_at": "near k = (0, 0.42, 0.5)", "distance_to_the_next_conduction_band_eV": 0.0, "hole_mass_mₑ": 29, "hole_masses_by_direction_mₑ": {"along a": 18, "along b": 22, "normal to the ab plane": "over 50"}, "hole_mass_within_layers_mₑ": 20, "hole_density_of_states_mass_mₑ": 21, "effective_density_of_valence_states_at_300_K_per_cm3": 2.3e+21, "valence_top_at": "zone-boundary point k = (0, 0, 0.5)", "distance_to_the_next_valence_band_eV": 0.0}, "ground_state": {"method": "r²SCAN+rVV10", "program": "dft", "energy_above_hull_meV_per_atom": 4, "magnetic_order": "none"}, "notes_on_the_results": {"notes": ["Electrons, whose edge lies at a point near k = (0, 0.42, 0.5): 3.46 mₑ along a, 12.8 along b and 280 normal to the ab plane, with a harmonic mean of 8.09. Within the layers the mass runs from 3.46 mₑ along a to 12.8 along b, with a harmonic mean of 5.45. Their density-of-states mass, with all bands and valleys, is 11.7 mₑ. At the edge's own wavevector, the next band lies 0.02 eV higher. Among the states within 0.1 eV of the edge, that vertical distance falls to zero.", "Holes, whose edge lies at the zone-boundary point k = (0, 0, 0.5): 17.5 mₑ along a, 22.3 along b and 490 normal to the ab plane, with a harmonic mean of 28.8. Within the layers the mass runs from 17.5 mₑ along a to 22.3 along b, with a harmonic mean of 19.6. Their density-of-states mass, with all bands and valleys, is 20.5 mₑ. At the edge's own wavevector, the next band lies 0.11 eV lower. Among the states within 0.1 eV of the edge, that vertical distance falls to zero."], "on_the_method": {"known_error": "We have no test on bands as narrow as its electrons' and holes', whose masses depend strongly on the functional, and whose real carriers often hop as small polarons."}}, "run_times": {"this_property": ["r²SCAN+rVV10 single point with band energies, 5 runs (30 atoms, 30 k-points): from 6 s (bands at 1 k-point) to 41 s (bands at 320 k-points) on 16 vCPUs (Intel Xeon), summing to 2.0 min.", "BoltzTraP2, band interpolation and Boltzmann transport (30 atoms, 10 bands, 306 irreducible k-points): 5 s on 4 vCPUs (AMD EPYC).", "Together these used 33 vCPU-minutes."]}}